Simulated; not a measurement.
{"formula": "Co3Zn5", "space_group": "Cmmm", "property": "optical response and colour of a metal", "method": {"name": "r²SCAN", "program": "dft", "known_error": "In our tests on 21 metals, its reflectance near 633 nm missed the measured one by 4 percentage points in the median, but by 19 to 28 in copper, TiN and AuAl₂, and in an earlier test by 38 in VN."}, "notes": ["The spectrum is that of independent particles, without local fields or spin–orbit coupling. The free electrons' damping isn't calculated, but taken as 0.1 eV. The transitions between bands are smeared by 0.1 eV, and their lifetimes, which would smooth peaks and dips, are left out.", "A reflectance is a flat surface's at normal incidence, and the colour is that of its mirror reflection in daylight. They and ε are means over polarisations. The film is free-standing and has that mean ε, and the sunlight is AM1.5G. The sphere is far smaller than the wavelength, and a value for a range is a mean over photon energy. The dip is the lowest clear local minimum from 390 to 750 nm, and its place is only rough.", "These are the figures of the magnetic order that is given, and can change much with that order. The plasma energy and colour can be far off if the moments are false.", "The lowest plasmon is taken as the first energy at which ε₁ rises through zero with an ε₂ under 2, or under 5 if that zero is sharp. The strongest peak of energy loss can lie far higher. Over 8 eV ε₁ often grazes zero, so the plasmon can be many eV wide, and another zero could have counted. Its energy hasn't been tested against measurement.", "The remaining notes are on the crystal's structure and ground state.", "r²SCAN puts the magnetic metals Cr, Fe and Co too low in energy beside many of their compounds, so one that has been made can seem unstable, most of all where that element is among its competing phases.", "r²SCAN can give a metal moments that are too large, or that the real one lacks, and can choose the wrong order."], "values": {"unscreened_plasma_energy_of_free_electrons_eV": 6.25, "least_unscreened_plasma_energy_over_polarisations_eV": 6.08, "polarisation_of_plasmon_and_onset": "none, as they are those of the mean ε", "lowest_plasmon_eV": 14.15, "interband_onset_eV": null, "reflectance_percent": {"450 nm": 48, "550 nm": 46, "633 nm": 45, "650 nm": 45}, "permittivity_at_633_nm": {"ε1": 1.3, "ε2": 13}, "dip_in_reflectance": {"wavelength_nm": 620, "reflectance_percent": 45}, "interband_ε2": {"0.5 eV": 48, "0.75 eV": 28, "1 eV": 17, "1.25 eV": 11, "1.5 eV": 9.8, "2 eV": 13, "3 eV": 15, "5 eV": 10}, "colour_CIELAB": {"L*": 74, "a*": -1, "b*": -2, "C*": 2}, "sunlight_absorbed_by_an_opaque_piece_percent": 39, "daylight_through_a_10_nm_film_percent": 30, "width_of_hyperbolic_range_eV": 0.0, "absorption_of_a_small_sphere_in_water_um2_per_um3": {"400 to 700 nm": 16, "700 to 1350 nm": 7.9}, "mean_interband_ε2_from_800_to_2500_nm": 20}, "structure": {"cell": {"a": 7.292, "b": 7.396, "c": 3.704}, "sites": [["Co", "2a", 0, 0, 0], ["Co", "4j", 0, 0.2541, 0.5], ["Zn", "2b", 0.5, 0, 0], ["Zn", "4e", 0.25, 0.25, 0], ["Zn", "4h", 0.2384, 0, 0.5]], "relaxed_in": "r²SCAN", "starting_structure": "a calculated one from the Alexandria database"}, "ground_state": {"method": "r²SCAN", "program": "dft", "energy_above_hull_meV_per_atom": 65, "magnetic_order": "ferromagnetic"}, "notes_on_the_results": {"notes": ["The free electrons' plasma energy is 6.25 eV (6.4 along a, 6.1 along b and 6.2 along c). The mean ε₁ first rises through zero at 1.84 eV, but with an ε₂ of 13 that is too damped to count as a plasmon. The lowest zero that is sharp, or has little loss, is the plasmon at 14.15 eV.", "Up to 8 eV, the mean ε₂ of the transitions between bands has a local peak of 16 at 2.5 eV. It is already over 1 at 0.3 eV, the lowest energy that is looked at, so no onset is given. A clear window, in which it stays under 1 just above the plasmon, is looked for only where the plasmon lies under 5 eV.", "At 633 nm, depending on the polarisation, it reflects 47% along a, 45% along b and 43% along c, a contrast of 4 points.", "The absorption of a small sphere of it in water has no strong, clear peak between 0.5 and 5 eV, but rises to 51 μm² per μm³ by 5 eV. The sphere's plasmon needs ε₁ near −3.5 and a small ε₂.", "From 2.73 eV to 4.23 eV, ε₁ is negative for one polarisation and positive for another, and that is the widest of several such stretches. But to count as hyperbolic it has to be larger in size than ε₂ in both, and no such range is 0.05 eV wide. Within that stretch it comes nearest at 3.07 eV, where ε is −2.5 + 16i along a, 2.1 + 14i along b and −0.19 + 13i along c."]}, "run_times": {"this_property": ["r²SCAN single point with independent-particle optics (8 atoms, 896 k-points, 448-point k-mesh for the optics, 108 bands, k·p interpolation between the k-points, spin-polarised): 76 s on 16 vCPUs (AMD EPYC)."]}}